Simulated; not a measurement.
{"fragment": "Rh(CH2CHCH2)(CO)2", "formula": "RhC5H5O2", "covered_by": "CO*, 8 in the cell, or 7.5 a nm²", "face": "Rh(211)", "about": "Part of a network of reactions for the thermal atomic layer deposition of Rh on itself. The slab was cut from the crystal at rev-vdW-DF2's lattice (a = 3.811 Å), and is 8.4 Å thick, with its lowest 50% of atoms held. It has (111) terraces three atoms wide, between (100) steps. In rev-vdW-DF2's tests of this slab with Cl, CO and an adatom, a finer k-mesh than the energies' moved an energy of adsorption by up to 0.02 eV (1.3%), a wider cell (where the site was the same) by 0.006 eV (0.4%), and more held layers by 0.03 eV (1.7%), where the percentages are of those energies' mean size. The clean slab has no moment in rev-vdW-DF2, but r²SCAN+rVV10 has a magnetic state that is 2 meV an atom lower, which isn't used.", "method": "Plane-wave PAW DFT in our DFT code. rev-vdW-DF2 made the structures and vibrations, from starts that learned potentials proposed, and r²SCAN+rVV10, optB88-vdW and RPBE are single points on those structures. optB88-vdW is close kin to rev-vdW-DF2, so their agreement shows little. RPBE has no dispersion, so it binds large fragments too weakly, to the slab and to each other. A star marks what is adsorbed. Energies are electronic, with no zero-point energy unless they say so. PET-MAD ran with D3 dispersion. The slab is Rh72, with its lowest 36 atoms held, in a cell of 1.07 nm² by 25 Å, with a dipole correction. Its k-mesh is 2×2 shifted for structures and 3×3 for energies, which are extrapolated from a Gaussian smearing of 0.2 eV. Each energy had a search for lower electronic states. rev-vdW-DF2's also tested for a magnet, and the other methods have spin only where it found one. In a bond or a structure the slab's atoms are marked (s) and the layer's (l), and z is from the slab's highest atom under the layer alone. Atoms count as bonded within 1.22 times the sum of their covalent radii plus 0.1 Å, and hollows of different stacking aren't told apart. Wavenumbers are with the slab held still, so by the reduced mass the stretch of a bond to one of its atoms is too low, by up to about half where that atom is much the lighter. The layer is held still too, so the stretch of a heavy atom's bond to one of its light atoms can be several times too low. The layer's copies are spectators, and whatever the equation names is added to them. Every structure has that same count, which stay whole on the slab but are arranged anew, and its energy is taken against the layer alone, as its own search arranged it, which needn't be the lowest way. What is added can squeeze the spectators into the rest of a small cell, which can cost more than on a wide face at this coverage. Only a metal atom that is added, bare or in a complex, may bond to spectators, and not if one of its ligands is their like. Any other bond to one counts as another species, and so as another step. Whether such a layer would form, or last at a process's temperature, isn't tested here.", "the_layer_alone_in_rev-vdW-DF2": {"copies_by_their_bonds": {"C to 2 Rh": 6, "C to 1 Rh": 2}}, "known_errors": ["Against 9 binding energies of H, O and small molecules on Ru, Rh and Ir, derived from measurements, the mean absolute error was 0.33 eV (29% of the mean size) in rev-vdW-DF2, 0.49 (43%) in r²SCAN+rVV10, 0.33 (29%) in optB88-vdW and 0.29 (25%) in RPBE. In rev-vdW-DF2, all of them were too strong. RPBE's error is mostly that of NH₃ and two alkanes, which it binds too weakly or not at all. In rev-vdW-DF2, 7 differences between them of over 0.2 eV (0.61 on average) were 25% off, and 100% had the right sign. So rev-vdW-DF2 missed our pass mark (0.2 eV and 25%, with differences under 50% off and 85% right in sign). Trends between faces are barely tested. No measured case had a halogen, a precursor or a large ligand, or was on Mo or a compound.", "In all 26 whole reactions that were checked against tabulated enthalpies (of metal halides, carbonyls and RuO₄), all four methods put the way from the gaseous precursor to the film too far uphill, by a mean 1.6 to 1.9 eV a molecule (47% to 57% of the mean size). Their spread doesn't show this error, and how it's shared among the steps is unknown.", "That check is of clean faces. Among spectators only two values were checked, water's binding among O on Ru and CO's barrier to burning among O on Rh (with 0.44 of a layer, against the measured 0.5), and the mean absolute error was 0.18 eV (20% of the mean size) in rev-vdW-DF2, 0.33 (37%) in r²SCAN+rVV10, 0.18 (21%) in optB88-vdW and 0.27 (30%) in RPBE. These are too few for a pass.", "A lower arrangement may exist. A fragment that is no step's reactant has seldom had such a start.", "Of 161 random states and tops on covered faces, a search twice as long from another seed found one lower by over 0.1 eV for 29 (18%), by 1.12 eV at most, and only a higher one for 25. It found one for 1 of the 2 that had none.", "In 14 random cases with no spin in the narrower cells, VASP's r²SCAN+rVV10 gave the saddles' heights over their two ends within 0.008 eV of this program's on average (1.0% of their mean size), and 0.04 eV at worst."], "search": "The learned potential PET-MAD relaxed 56 starts, and then 32 changes to the lowest. The starts brought the free molecule down onto the layer or into a hole in it, or took its poses from the clean face, so a lower form may lie behind a barrier. Some were set aside, as it bonded to a spectator (4 starts). Another learned potential relaxed the lowest again. DFT relaxed 5 of the proposed structures.", "reaction": "Rh(CH2CHCH2)(CO)2(g) → Rh(CH2CHCH2)(CO)2*", "its_energy_eV": {"covered": {"rev-vdW-DF2": -2.68, "r²SCAN+rVV10": -3.3, "optB88-vdW": -2.4, "RPBE": 0.87, "range": "4.17 eV, 180% of their mean size (0.90 eV without RPBE)", "signs": "differ, but only by RPBE's"}, "clean": {"rev-vdW-DF2": -4.3, "r²SCAN+rVV10": -4.9, "optB88-vdW": -4.17, "RPBE": -2.3}}, "rise_from_the_clean_face_eV": {"rev-vdW-DF2": 1.62, "r²SCAN+rVV10": 1.6, "optB88-vdW": 1.77, "RPBE": 3.17, "range": "1.57 eV, 77% of their mean size (0.17 eV without RPBE)", "signs": "agree"}, "entrance": "PET-MAD pressed the molecule through the layer onto the slab and lifted it off in several ways, and DFT relaxed only the highest point of the lowest one or two, with the height of its centre held and springs that keep its bonds from stretching far, which can raise it. A point whose layer then moved by over 0.8 Å is passed over, so the easiest way in may be lower. It lay 5.1 Å from the slab, and at -0.36 eV against the free molecule in rev-vdW-DF2. So no clear barrier over the gas was seen, but the potential may hide one further in. The layer moved by up to 0.3 Å in that relaxation, so a point further in may lie higher.", "in_rev-vdW-DF2": {"bonded": "Rh to 5 Rh; C to 1 Rh (×4)", "bonded_on_the_clean_face": "Rh to 5 Rh; C to 2 Rh; H to 1 Rh; C to 1 Rh (×3)", "bonds_to_the_slab_Å": {"Rh1–Rh(s)": [2.61, 2.63, 2.63, 2.71, 2.78], "C2–Rh(s)": [2.18], "C5–Rh(s)": [2.38], "C10–Rh(s)": [2.11], "C12–Rh(s)": [2.02]}, "own_bonds_Å": {"C2–C5": 1.42, "Rh1–C7": 2.15, "C5–C7": 1.44, "Rh1–C10": 1.96, "C10–O11": 1.17, "Rh1–C12": 1.99, "C12–O13": 1.17}, "bader_charge_e": 0.07, "bader_charges_e": {"Rh1": 0.31, "C2": -0.1, "C5": -0.07, "C7": -0.08, "C10": 0.86, "O11": -1.07, "C12": 0.88, "O13": -1.06}, "work_function_eV": {"the_layer_alone": 6.65, "with_it": 6.33}, "wavenumbers_cm-1": "78 87 103 124 136 145 162 186 204 246 284 356 375 392 404 415 424 443 461 481 731 780 901 945 960 974 1013 1183 1219 1370 1442 1468 1840 1867 3020 3021 3073 3104 3125", "to_the_nearest_spectators_Å": ["H6–O(l) 2.27", "H4–O(l) 2.46", "H6–O(l) 2.48"], "structure_Å": "Rh1 0.00 0.00 0.75; C2 -0.85 -2.89 2.10; H3 -1.82 -2.47 2.41; H4 -0.77 -3.97 2.22; C5 0.33 -2.12 2.25; H6 1.29 -2.62 2.14; C7 0.40 -0.76 2.72; H8 1.40 -0.42 3.01; H9 -0.40 -0.41 3.38; C10 0.73 1.71 1.39; O11 0.79 2.35 2.36; C12 -1.78 0.50 1.49; O13 -2.18 1.14 2.39; Rh(s) -1.15 1.00 -1.58; Rh(s) 0.92 -0.73 -1.60; Rh(s) 1.24 1.85 -0.66; Rh(s) -2.53 -0.66 0.03; Rh(s) -0.42 -2.47 0.01; O(l) 3.25 -1.69 1.48; O(l) 0.03 -6.28 1.91; O(l) 2.74 -4.57 2.63"}, "notes": ["Rh(CH2CHCH2)(CO)2* is bound differently on the clean face (Rh to 5 Rh; C to 2 Rh; H to 1 Rh; C to 1 Rh (×3)), so the two faces' values are of unlike states."], "run_times": ["a search for a fragment's layers with the learned potential PET-MAD (116 atoms): 4,606 s on 16 vCPUs (AMD EPYC).", "anneals by molecular dynamics, and relaxations with a learned potential, and not DFT (88 atoms): 106 s on one shared H100.", "relaxations with a learned potential, and not DFT, 2 runs (88 to 101 atoms): 1 to 2 s each on one shared H100.", "rev-vdW-DF2 relaxation of a slab in our DFT code, 10 runs (88 to 101 atoms): 179 to 656 s each on 16 vCPUs (AMD EPYC, Intel Xeon).", "rev-vdW-DF2 single point on a slab in our DFT code, with a search for lower electronic states, 6 runs (88 to 101 atoms): 43 to 644 s each on 16 vCPUs (AMD EPYC, Intel Xeon).", "a search for a fragment's poses with the learned potential PET-MAD (85 atoms): 1,250 s on 16 vCPUs (AMD EPYC).", "a search for a fragment's poses among spectators with the learned potential PET-MAD (101 atoms): 1,423 s on 16 vCPUs (Intel Xeon).", "r²SCAN+rVV10 single point on a slab in our DFT code, with a search for lower electronic states, 4 runs (88 to 101 atoms): 267 to 531 s each on 16 vCPUs (AMD EPYC, Intel Xeon).", "optB88-vdW single point on a slab in our DFT code, with a search for lower electronic states, 3 runs (88 to 101 atoms): 61 to 72 s each on 16 vCPUs (AMD EPYC).", "RPBE single point on a slab in our DFT code, with a search for lower electronic states, 3 runs (88 to 101 atoms): 42 to 84 s each on 16 vCPUs (AMD EPYC, Intel Xeon).", "rev-vdW-DF2 force constants of an adsorbate by finite differences in our DFT code, 3 runs (101 atoms): 420 to 1,248 s each on 16 vCPUs (AMD EPYC, Intel Xeon).", "rev-vdW-DF2 relaxation with a molecule's height held in our DFT code, with the learned potential PET-MAD choosing the steps, 2 runs (101 atoms): 686 to 751 s each on 16 vCPUs (AMD EPYC, Intel Xeon).", "rev-vdW-DF2 single point on a slab in our DFT code, with a search for lower electronic states (101 atoms): 252 s on 32 vCPUs (AMD EPYC).", "optB88-vdW single point on a slab in our DFT code, with a search for lower electronic states (101 atoms): 273 s on 32 vCPUs (AMD EPYC).", "RPBE single point on a slab in our DFT code, with a search for lower electronic states (101 atoms): 190 s on 32 vCPUs (AMD EPYC)."]}